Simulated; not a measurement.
{"material": "amorphous SiO₂/largely crystalline HfO₂ with an oxide layer of 50% Dy and 50% Sr", "family": "dipole layers between amorphous silica and largely crystalline hafnia", "design": {"dopant": "Dy", "codopant": "Sr", "share": 50}, "added_cations_1e14_per_cm2": {"Dy": 3.63, "Sr": 3.63}, "method": "Learned potentials made this structure. NEP89 quenched the two films, and PET-MAD relaxed them, and then, with every mass set to 25 u, melted the middle of the stack at 5000 K, held it at 3200 K for 4.5 ps, cooled it to 1400 K in 9 ps and then to 100 K, and relaxed it. r²SCAN in our DFT code at 500 eV (PAW, Γ point, dipole correction) then relaxed it for up to 12 steps, towards 0.12 eV/Å. Atoms tagged 0 stayed where the potentials put them, and those tagged 2 moved as one body. The undoped stacks' and crystalline oxides' values were calculated beforehand in our DFT code, with the same PAW files. A threshold shift is the vacuum step of a blank, which is the same stack with a layer of HfO₂, less this stack's. The learned potential is poor for open 4f shells, so it melted Y in place of Dy, and only the DFT relaxation tells the two apart. There Dy is trivalent, with its 4f electrons held in the core, so their levels are left out of the gap.", "check_against_measurements": "This method missed its check: for six elements, differences between mean shifts were 0.32 V off, where 0.25 was allowed and predicting no change gives 0.44. That supports a large change's direction, and not its size. The other quantities are unchecked. Measured with Dy alone, in other stacks: about −0.25 V from a 1 nm cap, of which an unknown share reached the interface (Van Elshocht et al., Journal of Vacuum Science and Technology B 27, 209, 2009). Measured with Sr alone, in other stacks: the most negative of five caps of unknown dose (Kirsch et al., Applied Physics Letters, 2008), whose shifts were 0.25 to 0.6 V in size (Sivasubramani et al., VLSI Symposium 2007).", "limits": "There is no silicon channel, gate metal or fixed charge, and the layer was put at the interface by hand. The potentials have no explicit long-range electrostatics. PET-MAD's energies favour large dipoles more than r²SCAN's do, so it probably exaggerates differences between layers. The slab's free faces can set its gap. The melt's height is fixed by an assumed volume for each oxide, which the added thickness mostly repeats.", "note": "This is one small glass. Its step scatters from glass to glass by 0.6 to 1.2 V, depending on the layer, so only the mean of many is a prediction. A state's shares are as our DFT code divides it among the atoms, and another division would give other shares.", "caution": "Some of these results are doubtful; see the notes after them.", "zero_of_the_shifts": "The blank only adds HfO₂ to HfO₂, which should shift nothing, yet its vacuum step lies 0.26 ± 0.05 V from that of the stack with no layer, for an unknown cause. So the zero of these shifts is unsure by about that much, and those from the blank were mostly more negative than the measured ones.", "threshold_shift_of_all_cells_V": {"mean": -0.905, "standard_error": 0.085, "cells": 127, "mean_from_the_stack_with_no_layer": -0.65}, "r2SCAN": {"vacuum_step_hafnia_less_silica_eV": -1.037, "slab_gap_eV": 3.902, "highest_filled_state_shares": {"O": 0.94, "Si": 0.02, "Hf": 0.03, "Sr": 0.01, "Dy": 0.0}, "lowest_empty_state_shares": {"O": 0.5, "Si": 0.0, "Hf": 0.49, "Sr": 0.0, "Dy": 0.0}, "threshold_shift_V": -0.638, "largest_force_left_eV_per_angstrom": 0.217, "dopants": {"Dy": {"effective_coordination_number": 5.32, "oxygen_bond_angstrom": 2.24, "share_of_its_oxygens_on_Si": 0.61, "share_of_its_oxygens_on_Hf": 0.5}, "Sr": {"effective_coordination_number": 5.08, "oxygen_bond_angstrom": 2.479, "share_of_its_oxygens_on_Si": 0.35, "share_of_its_oxygens_on_Hf": 0.7}}, "Si_O_Si_bridges": 42, "oxygens_on_one_Si": 12, "O_O_bonds": 0}, "structure_from_the_learned_potentials": {"cell_angstrom": [10.5, 10.5, 29.0], "elements": "O O O Si O O O Si Si Si O O O O Si O O O O O O O O O O Si Si O O O Si Si O Si O O Si O O O Si Si Si O Si O O Si O O O O O O O O Si O Si O O Si Si O Si O Si Si O Si O O O Hf O O Hf O O Hf O O O Hf O O Hf Hf Hf O O Hf Hf O O O Hf Hf O O O O O O O Hf O Hf Hf Hf O O O O O O O Hf O O Hf O O Hf O Hf O O O Hf Hf O Hf O O O O O O O O Hf Hf O Sr O O O Dy Sr Dy O Dy O Sr O O O O O Dy Sr", "tags": "100111011010110110000010100110101110001000001010011100100010110000110111221221111112122221112211212222122111121212221111221121111111212112222121111111111111111111", "positions_angstrom": [[8.326, 0.72, 12.161], [8.244, 7.063, 5.039], [1.873, 1.411, 6.858], [2.83, 2.165, 10.058], [2.07, 6.026, 12.685], [1.963, 6.464, 10.232], [1.326, 9.439, 7.127], [9.988, 7.952, 13.812], [10.332, 2.921, 9.398], [7.905, 9.722, 8.334], [8.725, 3.322, 12.823], [9.821, 8.393, 6.317], [8.581, 7.796, 14.617], [3.776, 3.081, 11.012], [4.308, 3.884, 6.247], [2.531, 0.866, 11.034], [6.034, 3.5, 9.791], [9.495, 9.501, 8.664], [7.973, 9.884, 5.124], [5.726, 4.216, 5.524], [7.394, 2.097, 5.391], [3.8, 10.243, 7.352], [0.346, 1.756, 12.831], [7.485, 3.846, 7.44], [6.99, 5.677, 8.873], [7.238, 3.66, 5.828], [0.405, 1.994, 6.607], [1.463, 2.981, 9.694], [10.288, 7.151, 12.305], [1.698, 5.361, 7.594], [5.04, 8.818, 12.658], [2.68, 9.256, 7.975], [4.604, 5.807, 9.85], [2.77, 9.763, 10.953], [9.651, 2.082, 10.558], [7.784, 0.582, 7.453], [1.443, 4.853, 6.063], [3.001, 4.612, 5.553], [0.684, 7.328, 14.757], [8.394, 4.509, 5.049], [8.338, 4.94, 8.298], [3.43, 1.327, 7.248], [1.965, 6.646, 8.533], [0.536, 7.417, 8.59], [7.031, 0.163, 11.319], [4.382, 4.26, 7.851], [9.491, 4.331, 9.283], [0.031, 8.687, 7.72], [7.431, 8.528, 7.296], [2.267, 9.511, 9.476], [1.807, 0.643, 14.811], [4.278, 9.37, 11.284], [0.649, 3.451, 5.971], [0.347, 5.81, 5.26], [7.232, 10.01, 9.82], [4.195, 2.248, 6.16], [9.213, 5.822, 5.575], [9.158, 5.789, 7.202], [5.445, 2.919, 11.171], [9.852, 1.128, 5.727], [5.066, 7.218, 12.702], [0.56, 1.589, 14.449], [8.248, 0.815, 5.9], [3.086, 7.684, 7.914], [8.273, 8.459, 5.88], [10.147, 2.132, 8.003], [1.32, 7.049, 11.665], [5.524, 4.84, 8.983], [3.798, 1.894, 8.72], [9.37, 2.05, 12.159], [1.888, 8.645, 11.837], [5.602, 3.94, 12.401], [9.3, 1.024, 21.685], [5.377, 9.861, 22.386], [6.523, 6.192, 15.736], [4.103, 2.718, 23.584], [5.576, 6.181, 22.073], [2.357, 9.621, 19.612], [9.644, 7.914, 21.328], [4.273, 4.638, 19.279], [0.893, 4.277, 17.508], [9.96, 5.757, 20.02], [3.071, 6.209, 18.305], [2.996, 7.744, 23.33], [7.947, 5.948, 18.344], [1.208, 4.394, 21.891], [5.47, 2.648, 22.043], [7.93, 0.981, 23.222], [0.539, 6.39, 21.873], [7.173, 1.046, 18.779], [8.792, 3.261, 18.771], [6.202, 9.779, 18.516], [2.756, 4.397, 23.193], [3.557, 9.699, 23.779], [8.957, 3.721, 21.381], [7.527, 6.721, 20.956], [0.138, 2.592, 22.15], [2.534, 1.18, 19.484], [6.176, 8.13, 22.875], [7.025, 5.969, 23.571], [3.962, 4.301, 21.548], [6.491, 4.367, 21.666], [5.522, 9.263, 20.325], [8.89, 9.502, 23.184], [1.302, 8.339, 22.421], [8.211, 6.651, 16.372], [9.804, 1.069, 17.641], [2.706, 3.366, 16.748], [7.837, 4.592, 19.817], [8.151, 7.603, 22.745], [6.038, 3.517, 19.364], [9.299, 2.651, 23.703], [4.146, 2.015, 16.111], [1.625, 2.727, 23.756], [1.727, 6.153, 23.634], [1.28, 0.735, 22.215], [4.566, 8.667, 17.921], [8.846, 7.572, 19.405], [10.319, 9.496, 13.696], [5.085, 6.319, 20.008], [10.388, 9.831, 21.622], [4.03, 7.771, 21.672], [0.617, 1.824, 20.103], [5.85, 2.299, 17.462], [6.314, 0.038, 23.961], [0.998, 5.886, 18.652], [9.599, 9.718, 19.719], [2.768, 4.945, 15.49], [4.29, 9.376, 13.969], [3.638, 7.956, 19.637], [9.126, 1.328, 19.37], [10.309, 7.325, 17.919], [8.062, 4.295, 23.069], [2.132, 1.102, 17.556], [6.593, 0.92, 21.657], [1.859, 6.792, 20.319], [9.257, 5.134, 15.595], [6.824, 2.734, 23.552], [9.455, 6.027, 23.081], [3.98, 0.922, 21.708], [4.181, 6.009, 23.592], [3.804, 0.07, 16.698], [2.856, 1.118, 23.354], [4.617, 4.127, 17.347], [7.825, 10.335, 14.657], [7.718, 8.505, 17.942], [7.26, 2.828, 16.248], [6.522, 9.536, 12.417], [4.111, 5.535, 11.835], [4.249, 6.798, 16.198], [0.9, 5.152, 14.512], [2.642, 8.977, 16.243], [9.502, 3.02, 16.631], [4.469, 0.835, 18.582], [7.115, 4.268, 14.254], [5.944, 1.386, 11.309], [9.588, 1.359, 15.066], [5.896, 0.144, 16.576], [0.998, 3.011, 15.204], [2.872, 3.208, 19.047], [2.053, 9.166, 14.201], [0.595, 9.626, 17.445]]}, "structure_after_r2SCAN": {"cell_angstrom": [10.5, 10.5, 29.0], "elements": "O O O Si O O O Si Si Si O O O O Si O O O O O O O O O O Si Si O O O Si Si O Si O O Si O O O Si Si Si O Si O O Si O O O O O O O O Si O Si O O Si Si O Si O Si Si O Si O O O Hf O O Hf O O Hf O O O Hf O O Hf Hf Hf O O Hf Hf O O O Hf Hf O O O O O O O Hf O Hf Hf Hf O O O O O O O Hf O O Hf O O Hf O Hf O O O Hf Hf O Hf O O O O O O O O Hf Hf O Sr O O O Dy Sr Dy O Dy O Sr O O O O O Dy Sr", "tags": "100111011010110110000010100110101110001000001010011100100010110000110111221221111112122221112211212222122111121212221111221121111111212112222121111111111111111111", "positions_angstrom": [[8.458, 0.583, 12.094], [8.244, 7.063, 5.039], [1.873, 1.411, 6.858], [2.845, 2.182, 10.063], [2.171, 5.971, 12.646], [1.979, 6.363, 10.173], [1.326, 9.439, 7.127], [10.168, 7.814, 13.72], [10.348, 2.933, 9.384], [7.905, 9.722, 8.334], [8.871, 3.158, 12.812], [9.821, 8.393, 6.317], [8.756, 7.69, 14.491], [3.841, 3.029, 11.038], [4.308, 3.884, 6.247], [2.512, 0.875, 10.996], [6.058, 3.408, 9.744], [9.495, 9.501, 8.664], [7.973, 9.884, 5.124], [5.726, 4.216, 5.524], [7.394, 2.097, 5.391], [3.8, 10.243, 7.352], [0.504, 1.592, 12.591], [7.485, 3.846, 7.44], [6.986, 5.65, 8.895], [7.238, 3.66, 5.828], [0.405, 1.994, 6.607], [1.475, 3.006, 9.706], [10.376, 7.046, 12.212], [1.698, 5.361, 7.594], [5.164, 8.907, 12.833], [2.68, 9.256, 7.975], [4.667, 5.701, 10.012], [2.772, 9.782, 11.003], [9.623, 2.042, 10.466], [7.784, 0.582, 7.453], [1.443, 4.853, 6.063], [3.001, 4.612, 5.553], [0.849, 7.198, 14.696], [8.394, 4.509, 5.049], [8.338, 4.94, 8.298], [3.43, 1.327, 7.248], [1.965, 6.646, 8.533], [0.536, 7.417, 8.59], [7.114, 0.1, 11.306], [4.382, 4.26, 7.851], [9.509, 4.343, 9.269], [0.031, 8.687, 7.72], [7.431, 8.528, 7.296], [2.397, 9.492, 9.496], [2.182, 0.44, 14.385], [4.236, 9.524, 11.607], [0.649, 3.451, 5.971], [0.347, 5.81, 5.26], [7.215, 9.96, 9.799], [4.195, 2.248, 6.16], [9.213, 5.822, 5.575], [9.158, 5.789, 7.202], [5.512, 2.853, 11.155], [9.852, 1.128, 5.727], [4.919, 7.314, 12.944], [0.908, 1.399, 14.166], [8.248, 0.815, 5.9], [3.086, 7.684, 7.914], [8.273, 8.459, 5.88], [10.147, 2.132, 8.003], [1.397, 6.944, 11.597], [5.528, 4.792, 9.024], [3.798, 1.894, 8.72], [9.489, 1.92, 12.075], [1.94, 8.539, 11.741], [5.741, 3.866, 12.381], [9.85, 0.796, 21.442], [5.926, 9.632, 22.143], [6.856, 5.982, 15.633], [4.652, 2.49, 23.341], [6.126, 5.953, 21.83], [2.864, 9.41, 19.371], [10.198, 7.688, 21.082], [4.764, 4.419, 19.026], [1.425, 4.274, 16.984], [10.503, 5.512, 19.79], [3.599, 6.008, 18.047], [3.546, 7.515, 23.087], [8.449, 5.748, 18.154], [1.758, 4.166, 21.648], [6.02, 2.42, 21.8], [8.48, 0.753, 22.979], [1.088, 6.162, 21.63], [7.698, 0.805, 18.566], [9.288, 3.068, 18.531], [6.725, 9.554, 18.272], [3.306, 4.169, 22.95], [4.107, 9.47, 23.536], [9.493, 3.484, 21.132], [8.071, 6.49, 20.728], [0.687, 2.364, 21.907], [3.053, 0.957, 19.144], [6.725, 7.901, 22.632], [7.574, 5.74, 23.328], [4.512, 4.073, 21.305], [7.04, 4.138, 21.424], [6.021, 9.015, 20.056], [9.44, 9.274, 22.941], [1.851, 8.11, 22.178], [8.546, 6.484, 16.208], [10.36, 0.923, 17.452], [3.273, 3.142, 16.423], [8.335, 4.371, 19.598], [8.701, 7.374, 22.502], [6.522, 3.28, 19.142], [9.848, 2.423, 23.46], [4.662, 1.767, 15.834], [2.175, 2.499, 23.513], [2.276, 5.924, 23.392], [1.83, 0.507, 21.972], [5.052, 8.498, 17.634], [9.398, 7.34, 19.187], [10.581, 9.344, 13.631], [5.62, 6.073, 19.75], [10.937, 9.603, 21.379], [4.579, 7.543, 21.429], [1.153, 1.632, 19.868], [6.324, 2.036, 17.29], [6.863, -0.19, 23.718], [1.537, 5.643, 18.432], [10.102, 9.514, 19.489], [3.362, 4.684, 15.088], [4.694, 9.546, 14.24], [4.168, 7.746, 19.397], [9.646, 1.141, 19.161], [10.895, 7.118, 17.776], [8.612, 4.066, 22.826], [2.658, 0.836, 17.233], [7.143, 0.692, 21.414], [2.438, 6.538, 20.095], [9.576, 4.952, 15.443], [7.373, 2.505, 23.309], [10.004, 5.799, 22.838], [4.529, 0.694, 21.465], [4.731, 5.781, 23.35], [4.322, -0.225, 16.318], [3.405, 0.889, 23.111], [5.126, 3.876, 17.095], [8.17, 10.234, 14.588], [8.257, 8.277, 17.689], [7.735, 2.515, 16.051], [6.647, 9.43, 12.375], [4.239, 5.453, 12.034], [4.629, 6.656, 15.93], [1.263, 5.023, 14.623], [2.974, 8.719, 16.068], [9.924, 2.818, 16.385], [4.982, 0.656, 18.34], [7.29, 4.029, 14.237], [6.038, 1.329, 11.332], [10.002, 1.145, 14.912], [6.426, -0.071, 16.381], [1.394, 2.806, 14.89], [3.268, 3.071, 18.682], [2.3, 8.893, 14.081], [1.011, 9.419, 17.253]]}, "notes_on_the_results": {"known_limit": "Where our DFT code holds a lanthanide's 4f shell in the core, it uses pslibrary's PAW files with an added f projector. That projector was set by agreement with VASP, so a repeat in VASP isn't wholly independent. "}, "run_times": ["melt and quench of 2 cells with the learned potential PET-MAD, 64 runs (162 atoms): 2,756 to 5,917 s each on 4 vCPUs (AMD EPYC, Intel Xeon).", "r²SCAN relaxation in our DFT code, 128 runs (162 atoms): 117 to 657 s each on 16 vCPUs (AMD EPYC, Intel Xeon).", "HSE06 single point in our DFT code, 3 runs (162 atoms): 577 to 1,061 s each on 16 vCPUs (AMD EPYC, Intel Xeon)."]}